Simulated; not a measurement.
{"formula": "KSb5S8", "space_group": "Pc", "property": "electric field gradients and quadrupole couplings", "method": {"name": "r²SCAN+rVV10", "program": "dft", "known_error": "In our tests on 74 crystals, 83 quadrupole couplings of various elements lay typically 10% from the measured ones, and within 25% four times in five, though small ones can be far off."}, "notes": ["The gradients are for atoms at rest. Vzz is the tensor's principal value of largest size. A coupling is the size of eQVzz/h, for the isotope's tabulated quadrupole moment Q (Stone, IAEA, INDC(NDS)-0833, 2021). A site's number counts its element's sites in the structure's order.", "Spin–orbit coupling is left out, which can move the gradients at and beside Sb. In our tests it moved some heavy elements' by next to nothing, and Bi's in Bi₂Se₃ by over half.", "The remaining notes are on the crystal's structure and ground state.", "The gap in r²SCAN+rVV10 is typically 20 to 30% too narrow, by our tests."], "caution": "Some of these results are doubtful; see the notes after them.", "structure": {"cell": {"a": 8.183, "b": 19.437, "c": 12.074, "beta": 131.16}, "sites": [["K", "2a", 0, 0.0507, 0], ["K", "2a", 0.0763, 0.441, 0.2703], ["Sb", "2a", 0.0549, 0.1294, 0.734], ["Sb", "2a", 0.2591, 0.2606, 0.2551], ["Sb", "2a", 0.2812, 0.2274, 0.5612], ["Sb", "2a", 0.4449, 0.3709, 0.0579], ["Sb", "2a", 0.4847, 0.0457, 0.4684], ["Sb", "2a", 0.5005, 0.4574, 0.7193], ["Sb", "2a", 0.6723, 0.1505, 0.2956], ["Sb", "2a", 0.68, 0.214, 0.0029], ["Sb", "2a", 0.8725, 0.2888, 0.8129], ["Sb", "2a", 0.9149, 0.3519, 0.5328], ["S", "2a", 0.0357, 0.1587, 0.2137], ["S", "2a", 0.0596, 0.4011, 0.8543], ["S", "2a", 0.077, 0.1105, 0.5429], ["S", "2a", 0.0961, 0.4606, 0.5517], ["S", "2a", 0.2483, 0.2781, 0.7317], ["S", "2a", 0.2973, 0.2243, 0.0818], ["S", "2a", 0.413, 0.0817, 0.9563], ["S", "2a", 0.4718, 0.4033, 0.2644], ["S", "2a", 0.513, 0.3423, 0.6034], ["S", "2a", 0.5118, 0.0355, 0.2797], ["S", "2a", 0.5509, 0.4927, 0.0547], ["S", "2a", 0.6286, 0.1972, 0.4648], ["S", "2a", 0.6517, 0.1661, 0.8058], ["S", "2a", 0.8562, 0.323, 0.0057], ["S", "2a", 0.8681, 0.0172, 0.6853], ["S", "2a", 0.914, 0.2936, 0.3518]], "relaxed_in": "r²SCAN+rVV10", "starting_structure": "a calculated one from the Materials Project"}, "values": {"sites": {"K1": {"Vzz_1e21_V_per_m2": 1.31, "asymmetry": 0.08, "isotope": "39K", "quadrupole_coupling_size_MHz": 1.91, "highest_NQR_line_MHz": 0.955}, "K2": {"Vzz_1e21_V_per_m2": -0.65, "asymmetry": 0.69, "isotope": "39K", "quadrupole_coupling_size_MHz": 0.942, "highest_NQR_line_MHz": 0.507}, "Sb1": {"Vzz_1e21_V_per_m2": -21.8, "asymmetry": 0.17, "Vzz_axis": "at 46° to its shortest bond (to S)", "isotope": "121Sb", "quadrupole_coupling_size_MHz": 286, "highest_NQR_line_MHz": 85.4}, "Sb2": {"Vzz_1e21_V_per_m2": -26.0, "asymmetry": 0.51, "Vzz_axis": "at 30° to its shortest bond (to S)", "isotope": "121Sb", "quadrupole_coupling_size_MHz": 341, "highest_NQR_line_MHz": 97.8}, "Sb3": {"Vzz_1e21_V_per_m2": -21.7, "asymmetry": 0.33, "Vzz_axis": "towards a neighbouring S", "isotope": "121Sb", "quadrupole_coupling_size_MHz": 285, "highest_NQR_line_MHz": 83.7}, "Sb4": {"Vzz_1e21_V_per_m2": -25.6, "asymmetry": 0.21, "Vzz_axis": "at 45° to its shortest bond (to S)", "isotope": "121Sb", "quadrupole_coupling_size_MHz": 336, "highest_NQR_line_MHz": 100}, "Sb5": {"Vzz_1e21_V_per_m2": -25.4, "asymmetry": 0.25, "Vzz_axis": "at 43° to its shortest bond (to S)", "isotope": "121Sb", "quadrupole_coupling_size_MHz": 334, "highest_NQR_line_MHz": 98.9}, "Sb6": {"Vzz_1e21_V_per_m2": -21.3, "asymmetry": 0.33, "Vzz_axis": "at 43° to its shortest bond (to S)", "isotope": "121Sb", "quadrupole_coupling_size_MHz": 279, "highest_NQR_line_MHz": 82.0}, "Sb7": {"Vzz_1e21_V_per_m2": -21.1, "asymmetry": 0.36, "Vzz_axis": "at 32° to its shortest bond (to S)", "isotope": "121Sb", "quadrupole_coupling_size_MHz": 277, "highest_NQR_line_MHz": 80.9}, "Sb8": {"Vzz_1e21_V_per_m2": -25.5, "asymmetry": 0.35, "Vzz_axis": "at 38° to its shortest bond (to S)", "isotope": "121Sb", "quadrupole_coupling_size_MHz": 335, "highest_NQR_line_MHz": 98.2}, "Sb9": {"Vzz_1e21_V_per_m2": -18.2, "asymmetry": 0.38, "Vzz_axis": "at 49° to its shortest bond (to S)", "isotope": "121Sb", "quadrupole_coupling_size_MHz": 239, "highest_NQR_line_MHz": 69.9}, "Sb10": {"Vzz_1e21_V_per_m2": -22.5, "asymmetry": 0.35, "Vzz_axis": "at 41° to its shortest bond (to S)", "isotope": "121Sb", "quadrupole_coupling_size_MHz": 295, "highest_NQR_line_MHz": 86.5}, "S1": {"Vzz_1e21_V_per_m2": -13.3, "asymmetry": 0.28, "isotope": "33S", "quadrupole_coupling_size_MHz": 22.3, "highest_NQR_line_MHz": 11.3}, "S2": {"Vzz_1e21_V_per_m2": -12.2, "asymmetry": 0.6, "isotope": "33S", "quadrupole_coupling_size_MHz": 20.5, "highest_NQR_line_MHz": 10.9}, "S3": {"Vzz_1e21_V_per_m2": 8.89, "asymmetry": 0.49, "isotope": "33S", "quadrupole_coupling_size_MHz": 14.9, "highest_NQR_line_MHz": 7.75}, "S4": {"Vzz_1e21_V_per_m2": -14.6, "asymmetry": 0.87, "isotope": "33S", "quadrupole_coupling_size_MHz": 24.5, "highest_NQR_line_MHz": 13.7}, "S5": {"Vzz_1e21_V_per_m2": -12.6, "asymmetry": 0.47, "isotope": "33S", "quadrupole_coupling_size_MHz": 21.1, "highest_NQR_line_MHz": 10.9}, "S6": {"Vzz_1e21_V_per_m2": -10.3, "asymmetry": 0.76, "isotope": "33S", "quadrupole_coupling_size_MHz": 17.3, "highest_NQR_line_MHz": 9.44}, "S7": {"Vzz_1e21_V_per_m2": -13.3, "asymmetry": 0.81, "isotope": "33S", "quadrupole_coupling_size_MHz": 22.4, "highest_NQR_line_MHz": 12.4}, "S8": {"Vzz_1e21_V_per_m2": 9.1, "asymmetry": 0.76, "isotope": "33S", "quadrupole_coupling_size_MHz": 15.3, "highest_NQR_line_MHz": 8.34}, "S9": {"Vzz_1e21_V_per_m2": -8.94, "asymmetry": 0.59, "isotope": "33S", "quadrupole_coupling_size_MHz": 15.0, "highest_NQR_line_MHz": 7.93}, "S10": {"Vzz_1e21_V_per_m2": -13.6, "asymmetry": 0.67, "isotope": "33S", "quadrupole_coupling_size_MHz": 22.9, "highest_NQR_line_MHz": 12.3}, "S11": {"Vzz_1e21_V_per_m2": -13.1, "asymmetry": 0.66, "isotope": "33S", "quadrupole_coupling_size_MHz": 21.9, "highest_NQR_line_MHz": 11.7}, "S12": {"Vzz_1e21_V_per_m2": -10.2, "asymmetry": 0.52, "isotope": "33S", "quadrupole_coupling_size_MHz": 17.1, "highest_NQR_line_MHz": 8.94}, "S13": {"Vzz_1e21_V_per_m2": 10.9, "asymmetry": 0.53, "isotope": "33S", "quadrupole_coupling_size_MHz": 18.3, "highest_NQR_line_MHz": 9.57}, "S14": {"Vzz_1e21_V_per_m2": 8.11, "asymmetry": 0.95, "isotope": "33S", "quadrupole_coupling_size_MHz": 13.6, "highest_NQR_line_MHz": 7.76}, "S15": {"Vzz_1e21_V_per_m2": -15.3, "asymmetry": 0.4, "isotope": "33S", "quadrupole_coupling_size_MHz": 25.7, "highest_NQR_line_MHz": 13.2}, "S16": {"Vzz_1e21_V_per_m2": -8.97, "asymmetry": 0.78, "isotope": "33S", "quadrupole_coupling_size_MHz": 15.0, "highest_NQR_line_MHz": 8.25}}}, "ground_state": {"method": "r²SCAN+rVV10", "program": "dft", "energy_above_hull_meV_per_atom": 0, "magnetic_order": "none"}, "notes_on_the_results": {"notes": ["By Löwdin's projections, Sb2's p orbital along the axis of Vzz holds 0.94 electrons, and the two across it 0.74 each on average; Sb4's p orbital along the axis of Vzz holds 0.99 electrons, and the two across it 0.74 each on average; Sb8's p orbital along the axis of Vzz holds 0.96 electrons, and the two across it 0.74 each on average. These counts move charge from anions to cations, so they compare only between sites with like neighbours, and to about 0.03 electron. In our tests such counts followed large changes of a gradient, but not always those of about 10%.", "Where the asymmetry is near 1, Vzz's sign and axis say little."]}, "run_times": {"this_property": ["r²SCAN+rVV10 single point with electric field gradients (56 atoms, 36 k-points): 2.1 min on 16 vCPUs (AMD EPYC).", "r²SCAN+rVV10 single point (56 atoms, 36 k-points): 2.3 min on 16 vCPUs (AMD EPYC).", "Together these used 71 vCPU-minutes."]}}